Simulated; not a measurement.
{"fragment": "SiHCl", "formula": "SiHCl", "face": "MnP-type RhSi(011)", "about": "Part of a network of reactions for the thermal atomic layer deposition of RhSi on itself. The slab was cut from the crystal at rev-vdW-DF2's lattice (a = 5.570, b = 3.107, c = 6.393 Å), and is 7.0 Å thick, with its lowest 50% of atoms held and Si outermost. In rev-vdW-DF2 it had the lowest surface energy of 38 endings of 9 low-index faces that aren't polar, each in its smallest cell, at chemical potentials midway between those of the film's equilibria with its two neighbouring solids. In rev-vdW-DF2's tests of this slab with Cl, CO and an adatom, a finer k-mesh than the energies' moved an energy of adsorption by up to 0.02 eV (1.2%), and more held layers by 0.05 eV (3.8%), where the percentages are of those energies' mean size. The film is taken to be this form of the crystal, though it may grow in another, or be amorphous.", "method": "Plane-wave PAW DFT. rev-vdW-DF2 made the structures and vibrations, from starts that learned potentials proposed, and r²SCAN+rVV10, optB88-vdW and RPBE are single points on those structures. optB88-vdW is close kin to rev-vdW-DF2, so their agreement shows little, and RPBE has no dispersion, so it binds large fragments too weakly. A star marks what is adsorbed. Each fragment is alone in its cell on a clean face, where a film that grows is crowded and rough. Energies are electronic, with no zero-point energy unless they say so. The slab is Rh48Si48, with its lowest 48 atoms held, in a cell of 1.58 nm² by 22.5 Å, with a dipole correction. Its k-mesh is 2×2 shifted for structures and 2×2 shifted for energies, which are extrapolated from a Gaussian smearing of 0.2 eV. Each energy had a search for lower electronic states. rev-vdW-DF2's also tested for a magnet, and the other methods have spin only where it found one. Free molecules and solids were relaxed in rev-vdW-DF2 too, in cells and meshes of their own, and each method has one cutoff for them and the slab. Atoms count as bonded within 1.22 times the sum of their covalent radii plus 0.1 Å, and hollows of different stacking aren't told apart. Wavenumbers are with the slab held still, so by the reduced mass the stretch of a bond to one of its atoms is too low, by up to about half where that atom is much the lighter.", "search": "The learned potential PET-MAD relaxed 40 starts, which were made by docking it at random sites. It then tried 16 changes to the lowest. Another learned potential relaxed 96 more starts. DFT relaxed 5 of the proposed structures.", "known_errors": ["Against 9 binding energies of H, O and small molecules on Ru, Rh and Ir, derived from measurements, the mean absolute error was 0.33 eV (29% of the mean size) in rev-vdW-DF2, 0.49 (43%) in r²SCAN+rVV10, 0.33 (29%) in optB88-vdW and 0.29 (25%) in RPBE. In rev-vdW-DF2, all of them were too strong. RPBE's error is mostly that of NH₃ and two alkanes, which it binds too weakly or not at all. In rev-vdW-DF2, 7 differences between them of over 0.2 eV (0.61 on average) were 25% off, and 100% had the right sign. So rev-vdW-DF2 missed our pass mark (0.2 eV and 25%, with differences under 50% off and 85% right in sign). Trends between faces are barely tested. No measured case had a halogen, a precursor or a large ligand, or was on Mo or a compound.", "A random 75 early fragments were searched again, about three times as hard and from another seed. In rev-vdW-DF2 that found a state over 0.1 eV lower (3% of a mean formation energy) in 6 of them, by at most 0.8 eV. The larger ones among them had had about 50 to 65 starts on PET-MAD, where later ones have 112."], "first_starts_that_became_something_else_on_PET-MAD": {"Cl* + H* + Si*": 3, "SiCl* + H*": 3, "SiH* + Cl*": 2}, "formation_energy_eV": {"reaction": "SiH4(g) + HCl(g) → SiHCl* + 2 H2(g)", "rev-vdW-DF2": -1.95, "r²SCAN+rVV10": -2.03, "optB88-vdW": -1.9, "RPBE": -1.27, "range": "0.76 eV, 43% of their mean size (0.13 eV without RPBE)", "signs": "agree"}, "in_rev-vdW-DF2": {"bonded": "Si to 2 Rh", "bonds_to_the_slab_Å": {"Si1–Rh(s)": [2.33, 2.36]}, "own_bonds_Å": {"Si1–H2": 1.5, "Si1–Cl3": 2.1}, "bader_charge_e": 0.42, "bader_charges_e": {"Si1": 1.79, "H2": -0.63, "Cl3": -0.74}, "work_function_eV": {"clean": 4.84, "with_it": 4.92}, "d_band_centre_of_the_bonded_atoms_when_clean_eV": -2.06, "largest_move_of_a_slab_atom_Å": 0.17, "wavenumbers_cm-1": "36 57 134 228 311 495 534 761 2100", "structure_Å": "Si1 0.00 0.00 1.31; H2 0.51 1.14 2.15; Cl3 -0.49 -1.44 2.76; Rh(s) 1.10 -0.66 -0.64; Rh(s) -1.52 0.33 -0.46"}, "run_times": ["a search for a fragment's poses with the learned potential PET-MAD (99 atoms): 598 s on 16 vCPUs (Intel Xeon).", "relaxations with a learned potential, and not DFT (99 atoms): 10 s on one shared H100.", "rev-vdW-DF2 relaxation of a slab, 6 runs (96 to 99 atoms): 34 to 381 s each on 16 vCPUs (AMD EPYC, Intel Xeon).", "rev-vdW-DF2 single point on a slab, with a search for lower electronic states, 3 runs (96 to 99 atoms): 20 to 563 s each on 16 vCPUs (AMD EPYC, Intel Xeon).", "r²SCAN+rVV10 single point on a slab, with a search for lower electronic states, 2 runs (96 to 99 atoms): 98 to 145 s each on 16 vCPUs (AMD EPYC).", "optB88-vdW single point on a slab, with a search for lower electronic states, 2 runs (96 to 99 atoms): 34 to 41 s each on 16 vCPUs (AMD EPYC).", "RPBE single point on a slab, with a search for lower electronic states, 2 runs (96 to 99 atoms): 19 to 33 s each on 16 vCPUs (AMD EPYC, Intel Xeon).", "rev-vdW-DF2 force constants of an adsorbate by finite differences in the DFT code (99 atoms): 552 s on 16 vCPUs (AMD EPYC)."]}